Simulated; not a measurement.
{"formula": "Li4CeP2", "space_group": "R-3m", "property": "band gap", "method": {"name": "HSE06, without phonons or spin–orbit coupling", "program": "dft", "known_error": "In our tests HSE06 closed several narrow gaps, of up to 0.3 eV, and an optical one of 0.75 eV. A zero can also be false where the real crystal has a lower symmetry."}, "notes": ["The run keeps the crystal's symmetry, so it could miss a gap that needs orbitals or charges to order.", "The remaining notes are on the crystal's structure and ground state.", "r²SCAN leaves the 4f electron of trivalent Ce at the Fermi level, which can make an insulator a metal. A partly filled 4f shell has several states in r²SCAN, and a calculation can end in one that is up to 0.1 eV per atom above the lowest.", "r²SCAN can give a metal moments that are too large, or that the real one lacks, and can choose the wrong order."], "structure": {"cell": {"a": 4.178, "c": 23.256}, "sites": [["Li", "6c", 0, 0, 0.1395], ["Li", "6c", 0, 0, 0.4295], ["Ce", "3a", 0, 0, 0], ["P", "6c", 0, 0, 0.2499]], "relaxed_in": "r²SCAN", "starting_structure": "a calculated one from the Open Quantum Materials Database"}, "values": {"band_gap_eV": 0.0}, "ground_state": {"method": "r²SCAN", "program": "dft", "energy_above_hull_meV_per_atom": 18, "band_gap_eV": 0.0, "magnetic_order": "ferromagnetic"}, "notes_on_the_results": {"notes": ["Neither spin has a gap at the Fermi level in HSE06."]}, "run_times": {"this_property": ["HSE06 single point with band energies, 2 runs (7 atoms, 196 k-points, bands at 6 k-points, spin-polarised): 4.9 to 5.8 min each on 16 vCPUs (Intel Xeon).", "PBEsol+U single point, 6 runs (7 atoms, 25 k-points, spin-polarised): 4 to 28 s each on 4 vCPUs (Intel Xeon), summing to 78 s.", "PBEsol+U search for the lowest filling of the orbitals (7 atoms, 25 k-points, spin-polarised, light settings): 4 s on 4 vCPUs (Intel Xeon).", "Together these used 2.9 vCPU-hours."]}}